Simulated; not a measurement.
{"formula": "K3ScCl6", "space_group": "P2_1/c", "property": "orbital make-up of the electronic states", "method": {"name": "r²SCAN+rVV10, with Löwdin's projections of the states", "program": "our DFT code", "known_error": "In our tests on 61 crystals, our DFT code and VASP agreed within 0.05 eV on a centre and 1 point on a share nine times in ten, but another choice of orbitals often changes a share by 10 to 60% of itself, and typically moves a centre by 0.1 eV, or by 0.3 for an early metal's d and 0.7 for a metal's p."}, "notes": ["Our DFT code projects the states on free atoms' orbitals, made orthogonal by Löwdin's method, and our own script averages over energy, so counts and shares are approximate.", "A shell's centre is the mean energy of the middle 80% of its filled states, over all its element's atoms, and its marks are the means around their 10% and 90% points. Its count includes its share of the bonds, so a formally empty shell has one too.", "Energies are from the valence-band top, and states are counted down to −17 eV. A shell may have gaps between its marks, so its centre is a mean and needn't be a level. Weight in a distant band can pull a mark far out, and the centre too.", "The shares of the highest filled and the lowest empty state are means over any states that are degenerate with them. Those within 0.3 eV can differ, since a flatter band nearby can outweigh that state.", "The rest of the states lies in shells that aren't named, such as most elements' outer s, or in no orbital, as between the atoms. Most metals' empty p shells aren't projected on, so their neighbours' counts and shares take in part of that weight.", "The d shell of Sc is wide enough to take in part of the neighbours' states, so its weight in the filled states can be too high.", "The remaining notes are on the crystal's structure and ground state.", "The gap of a halide in r²SCAN+rVV10 is typically 25 to 35% too narrow, by our tests."], "structure": {"cell": {"a": 12.721, "b": 7.522, "c": 12.113, "beta": 109.75}, "sites": [["K", "4e", 0.1072, -0.0287, 0.3726], ["K", "4e", 0.3162, 0.5575, 0.2661], ["K", "4e", 0.3197, 0.0765, 0.1096], ["Sc", "2a", 0, 0, 0], ["Sc", "2d", 0.5, 0, 0.5], ["Cl", "4e", 0.1042, 0.2156, 0.5852], ["Cl", "4e", 0.1065, 0.5214, 0.3639], ["Cl", "4e", 0.1431, 0.6781, 0.646], ["Cl", "4e", 0.3415, 0.1991, 0.3915], ["Cl", "4e", 0.3565, 0.7192, 0.0056], ["Cl", "4e", 0.4992, 0.6329, 0.8099]], "relaxed_in": "r²SCAN+rVV10", "starting_structure": "a calculated one from the Materials Project"}, "values": {"filled_shells": {"K 3p": {"electrons_per_atom": 6.0, "centre_eV": -11.25, "lower_mark_eV": -11.4, "upper_mark_eV": -11.1}, "Sc 3d": {"electrons_per_atom": 1.5, "centre_eV": null, "lower_mark_eV": null, "upper_mark_eV": -1.3}, "Cl 3p": {"electrons_per_atom": 5.6, "centre_eV": -1.2, "lower_mark_eV": -2.2, "upper_mark_eV": -0.3}}, "shares_within_0.3_eV_of_the_valence_band_top_percent": {"Cl 3p": 99, "the rest": 1}, "shares_within_0.3_eV_of_the_conduction_band_bottom_percent": {"Sc 3d": 87, "Cl 3p": 9, "the rest": 4}, "shares_of_the_highest_filled_state_percent": {"Cl 3p": 99, "the rest": 1}, "shares_of_the_lowest_empty_state_percent": {"Sc 3d": 87, "Cl 3p": 6, "the rest": 7}}, "ground_state": {"method": "r²SCAN+rVV10", "program": "our DFT code", "energy_above_hull_meV_per_atom": 0, "magnetic_order": "none"}, "notes_on_the_results": {"notes": ["Part of Sc 3d lies far down, among the s bands, which pull its lower mark down to −10.5 eV, and can pull its centre too, which comes out at −2.35 eV, so neither is given as a value.", "The highest energy at which K 3p holds most of the states is −11.06 eV, and the next band begins 8.20 eV above that."]}, "run_times": {"this_property": ["Our DFT code, r²SCAN+rVV10 single point with density of states (40 atoms, 36 k-points, 200-point k-mesh for the density of states): 2.6 min on 16 vCPUs (AMD EPYC)."]}}